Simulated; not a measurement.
{"material": "InBi on AlGaN₂(10-10)", "family": "contacts to nitride semiconductors", "design": {"semiconductor": "AlGaN2", "face": "(10-10)", "contact": "InBi"}, "name": "InBi on AlGaN₂(10-10)", "semiconductor": "AlGaN2", "semiconductor_face": "(10-10)", "contact": "InBi", "contact_structure": "relaxed from COD 9008957", "contact_space_group": "P4/nmm", "spin": "none, so any magnetic order is left out", "terminating_element": null, "segregated_element": null, "method": "Periodic cells of alternating semiconductor and contact, each with two interfaces and its own orientation of the contact, which takes the strain. The learned potential PET-MAD chose each cell's endings and arrangement. Our DFT code then relaxed all but the semiconductor's middle in r²SCAN (PAW, 480 eV). That build's own runs of the bulk crystals set its energies and levels against tables of the crystals' lattices, energies of formation and HSE06 band edges. Those tables and the comparison with measurements were made beforehand, with older builds of our DFT code. The potential searched cell 1 twice, on slabs with 6 and with 12 Å of the contact, and the first structure was kept unless the second was over 0.02 J/m² lower by that potential. A barrier joins r²SCAN's Fermi level to the bulk's HSE06 band edges through the electrostatic potential in that middle, with spin–orbit coupling in the valence edge. It is the named face's, and the interface energy is the mean of that face's and the opposite one's. The interface energy is against the bulk semiconductor and the strained contact, whose strain energy is the learned potential's, at the chemical potentials given, which are in the middle of any range that is left free, and against the pure element for any added atoms. That with no reservoir has each cell at the potentials that favour it least, of those that the two crystals allow with the difference between the two mixed elements held as given. A relaxation has settled once its forces are under 0.12 eV/Å and the next step promises under 0.03 eV, or once they are under 0.35 eV/Å and two steps have gained under 0.03 eV.", "check_against_measurements": {"summary": "This method failed its comparison with measurements on such contacts. Against published electron barriers of 13 contacts on GaN and AlN, it was 1.16 eV off (root mean square), though studies of n-type and p-type layers differ by more than that among themselves. Within one study, the difference between two contacts was 1.00 eV off, which is worse than the 0.42 eV of predicting none. AlGaN₂, BN, most compounds and interface energies are unchecked. That comparison came before the search was made to favour stoichiometric faces, and a rerun of most of its cases was still worse than predicting none. The calculated gaps of GaN and AlN are 3.15 and 5.61 eV, against a measured 3.43 (Liu et al., MRS Proceedings) and 6.02 (Physical Review B 82, 075208, 2010). So these values are this method's, and aren't known to be a real contact's.", "properties": {}}, "notes": ["this face is nonpolar, but the ordered crystal's two sides differ, so the barrier is one side's, and is rough, as the potential's slope in the semiconductor's middle is followed in a straight line to the face", "every interface is clean and at 0 K; the search lets the outer 3 to 4 Å of each crystal mix, which for a reactive metal can take up most or all of the contact, as that may be only 11 Å thick", "the search is short and can miss the lowest arrangement, and the barriers have no image lowering or band bending", "the k-mesh is shifted to leave out the zone's centre, so states at a band's very edge aren't sampled; a negative barrier means that the Fermi level lies in the band, and its size is rough", "VASP supplied the band edges' small steps from the k-mesh to the true extrema, and the spin–orbit shift", "the two mixed elements' chemical potentials differ as the energies of formation of AlN and GaN do, or as nearly as the contact allows", "in choosing the cells, any more or less N than a stoichiometric face has was priced at whichever end of the semiconductor's range of chemical potentials favours it least", "AlGaN₂ is an ordered crystal, which stands for the alloy with equal parts"], "electron_barrier_eV": 1.85, "hole_barrier_eV": 2.33, "hse06_band_gap_eV": 4.18, "interface_energy_J_per_m2": 1.57, "interface_energy_with_no_reservoir_J_per_m2": 1.59, "values_are": "means over the cells", "cells_without_a_result": 0, "barrier_standard_error_eV": 0.21, "barrier_standard_error_is": "from these cells' scatter", "chemical_potentials_against_the_elements_eV": {"Al": -2.6, "Ga": -0.65, "N": -0.65, "In": -0.03, "Bi": -0.03}, "cells": [{"contact_face": "(001)", "contact_strains_percent": [4.8, -3.0], "area_angstrom2": 48.1, "formula": "Al27Bi12Ga27In15N54", "electron_barrier_eV": 2.07, "hole_barrier_eV": 2.12, "interface_energy_J_per_m2": 1.51, "rough_electron_barrier_at_the_opposite_face_eV": 1.61, "k_mesh": [6, 4, 1], "largest_force_eV_per_angstrom": 0.081, "relaxation_settled": true, "thickest_mixed_layer_angstrom": 0.0, "contact_atoms": 27, "contact_atoms_over_3.6_angstrom_from_the_semiconductors": 17, "structure_from_the_learned_potential": {"lattice_angstrom": [[0.0, 5.098, 0.0], [-9.436, 0.0, 0.0], [2.049, 0.936, 42.866]], "species": ["Bi", "Bi", "In", "Bi", "Bi", "In", "In", "In", "N", "N", "N", "Al", "Al", "Al", "N", "Ga", "Ga", "Ga", "N", "N", "Al", "N", "N", "N", "Al", "Al", "N", "N", "N", "Ga", "Ga", "Ga", "Al", "N", "Al", "N", "Al", "N", "Ga", "N", "Ga", "N", "Ga", "N", "Al", "N", "Al", "N", "Al", "N", "Ga", "N", "Ga", "N", "Ga", "N", "Al", "N", "Al", "N", "Al", "N", "Ga", "N", "Ga", "N", "Ga", "N", "Al", "N", "Al", "N", "Al", "N", "Ga", "N", "Ga", "N", "Ga", "N", "Al", "N", "Al", "N", "Al", "N", "Ga", "N", "Ga", "N", "Ga", "N", "Al", "Al", "Al", "N", "N", "N", "N", "N", "Ga", "N", "Ga", "Ga", "Al", "Al", "N", "Al", "N", "N", "N", "N", "N", "Ga", "Ga", "Ga", "In", "In", "In", "Bi", "Bi", "Bi", "Bi", "In", "In", "In", "In", "Bi", "Bi", "Bi", "Bi", "In", "In", "In", "In"], "cartesian_positions_angstrom": [[-6.255, 2.743, -17.135], [-1.543, 2.639, -17.444], [-1.561, 0.046, -15.635], [-4.331, 0.271, -14.166], [-8.231, 0.275, -14.149], [-6.282, 2.807, -13.619], [-2.967, 2.772, -13.485], [-0.174, 2.777, -13.484], [-6.29, 3.207, -11.37], [-3.146, 3.207, -11.315], [-9.435, 3.208, -11.313], [-3.194, 5.056, -11.282], [-9.384, 5.058, -11.281], [-6.294, 5.03, -11.187], [-1.573, 0.58, -10.52], [-4.725, 2.548, -10.461], [-7.856, 2.549, -10.46], [-1.572, 2.542, -10.448], [-4.733, 0.592, -10.415], [-7.849, 0.593, -10.409], [-1.572, 5.09, -8.626], [-4.724, 3.205, -8.639], [-1.573, 3.202, -8.638], [-7.858, 3.205, -8.638], [-4.718, 5.092, -8.575], [-7.862, 5.092, -8.573], [-3.136, 0.58, -7.732], [-0.01, 0.58, -7.731], [-6.29, 0.578, -7.707], [-3.146, 2.547, -7.718], [-9.436, 2.547, -7.717], [-6.291, 2.544, -7.71], [-6.29, 0.005, -5.88], [-6.291, 3.211, -5.908], [-3.142, 0.007, -5.892], [-3.146, 3.211, -5.913], [-9.439, 0.007, -5.891], [-9.436, 3.211, -5.913], [-7.864, 2.55, -4.994], [-7.864, 0.584, -4.994], [-4.718, 2.55, -4.994], [-4.718, 0.584, -4.994], [-1.573, 2.55, -4.994], [-1.573, 0.584, -4.994], [-4.718, 0.012, -3.178], [-4.718, 3.217, -3.178], [-1.573, 0.012, -3.178], [-1.573, 3.217, -3.178], [-7.864, 0.012, -3.178], [-7.864, 3.217, -3.178], [-6.291, 2.55, -2.27], [-6.291, 0.584, -2.27], [-3.145, 2.55, -2.27], [-3.145, 0.584, -2.27], [-9.436, 2.55, -2.27], [-9.436, 0.584, -2.27], [-3.145, 0.012, -0.454], [-3.145, 3.217, -0.454], [-9.436, 0.012, -0.454], [-9.436, 3.217, -0.454], [-6.291, 0.012, -0.454], [-6.291, 3.217, -0.454], [-4.718, 2.55, 0.454], [-4.718, 0.584, 0.454], [-1.573, 2.55, 0.454], [-1.573, 0.584, 0.454], [-7.864, 2.55, 0.454], [-7.864, 0.584, 0.454], [-1.573, 0.012, 2.27], [-1.573, 3.217, 2.27], [-7.864, 0.012, 2.27], [-7.864, 3.217, 2.27], [-4.718, 0.012, 2.27], [-4.718, 3.217, 2.27], [-3.145, 2.55, 3.178], [-3.145, 0.584, 3.178], [-9.436, 2.55, 3.178], [-9.436, 0.584, 3.178], [-6.291, 2.55, 3.178], [-6.291, 0.584, 3.178], [-9.436, 0.012, 4.994], [-9.436, 3.217, 4.994], [-6.291, 0.012, 4.994], [-6.291, 3.217, 4.994], [-3.145, 0.012, 4.994], [-3.145, 3.217, 4.994], [-1.57, 2.55, 5.89], [-1.571, 0.589, 5.895], [-7.863, 2.554, 5.907], [-7.864, 0.588, 5.904], [-4.722, 2.552, 5.898], [-4.718, 0.589, 5.899], [-1.565, 5.113, 7.697], [-4.717, 5.114, 7.702], [-7.863, 5.113, 7.708], [-1.563, 3.219, 7.715], [-4.735, 3.218, 7.732], [-7.864, 3.216, 7.752], [-3.136, 0.593, 8.589], [-6.291, 0.585, 8.605], [-3.144, 2.549, 8.584], [-9.435, 0.586, 8.615], [-0.008, 2.546, 8.633], [-6.294, 2.545, 8.654], [-3.128, 5.125, 10.397], [-6.284, 5.121, 10.407], [-3.143, 3.243, 10.399], [-9.432, 5.116, 10.423], [-0.031, 3.226, 10.495], [-6.304, 3.227, 10.546], [-4.702, 0.63, 11.201], [-7.855, 0.608, 11.246], [-1.561, 0.617, 11.268], [-4.673, 2.551, 11.337], [-1.63, 2.531, 11.33], [-7.91, 2.529, 11.398], [-4.771, 0.207, 13.385], [-7.575, 0.132, 13.411], [-1.372, 0.164, 13.47], [-3.26, 2.813, 13.988], [-8.845, 2.729, 14.29], [-6.662, 1.325, 16.686], [-1.808, 0.976, 16.772], [-6.545, 3.793, 18.438], [-1.783, 3.576, 18.488], [-4.235, 1.098, 18.557], [-8.904, 1.127, 18.691], [-4.168, 3.611, 20.392], [-8.845, 3.678, 20.439], [-6.436, 1.156, 21.92], [-2.041, 1.119, 21.914], [-6.455, 3.68, 23.697], [-1.964, 3.656, 23.689], [-4.224, 1.119, 24.055], [-8.95, 1.03, 23.551]]}, "structure_relaxed_in_r2scan": {"lattice_angstrom": [[0.0, 5.098, 0.0], [-9.436, 0.0, 0.0], [2.072, 0.953, 43.01]], "species": ["Bi", "Bi", "In", "Bi", "Bi", "In", "In", "In", "N", "N", "N", "Al", "Al", "Al", "N", "Ga", "Ga", "Ga", "N", "N", "Al", "N", "N", "N", "Al", "Al", "N", "N", "N", "Ga", "Ga", "Ga", "Al", "N", "Al", "N", "Al", "N", "Ga", "N", "Ga", "N", "Ga", "N", "Al", "N", "Al", "N", "Al", "N", "Ga", "N", "Ga", "N", "Ga", "N", "Al", "N", "Al", "N", "Al", "N", "Ga", "N", "Ga", "N", "Ga", "N", "Al", "N", "Al", "N", "Al", "N", "Ga", "N", "Ga", "N", "Ga", "N", "Al", "N", "Al", "N", "Al", "N", "Ga", "N", "Ga", "N", "Ga", "N", "Al", "Al", "Al", "N", "N", "N", "N", "N", "Ga", "N", "Ga", "Ga", "Al", "Al", "N", "Al", "N", "N", "N", "N", "N", "Ga", "Ga", "Ga", "In", "In", "In", "Bi", "Bi", "Bi", "Bi", "In", "In", "In", "In", "Bi", "Bi", "Bi", "Bi", "In", "In", "In", "In"], "cartesian_positions_angstrom": [[-6.24, 2.668, -17.22], [-1.532, 2.543, -17.525], [-1.555, -0.053, -15.652], [-4.39, 0.301, -14.11], [-8.159, 0.317, -14.092], [-6.279, 2.838, -13.605], [-2.964, 2.804, -13.536], [-0.174, 2.814, -13.537], [-6.291, 3.236, -11.34], [-3.143, 3.223, -11.319], [-9.439, 3.225, -11.319], [-3.206, 5.073, -11.302], [-9.377, 5.075, -11.298], [-6.294, 5.079, -11.263], [-1.574, 0.589, -10.514], [-4.723, 2.564, -10.466], [-7.859, 2.565, -10.466], [-1.573, 2.559, -10.463], [-4.735, 0.606, -10.398], [-7.849, 0.607, -10.394], [-1.573, 5.103, -8.644], [-4.721, 3.214, -8.621], [-1.573, 3.211, -8.628], [-7.861, 3.215, -8.62], [-4.723, 5.105, -8.591], [-7.86, 5.105, -8.588], [-3.136, 0.586, -7.723], [-0.011, 0.586, -7.722], [-6.291, 0.588, -7.694], [-3.146, 2.553, -7.724], [-9.436, 2.553, -7.724], [-6.291, 2.551, -7.716], [-6.291, 0.007, -5.889], [-6.291, 3.212, -5.897], [-3.142, 0.009, -5.902], [-3.145, 3.212, -5.903], [-9.44, 0.009, -5.902], [-9.436, 3.212, -5.902], [-7.864, 2.55, -4.994], [-7.864, 0.584, -4.994], [-4.718, 2.55, -4.994], [-4.718, 0.584, -4.994], [-1.573, 2.55, -4.994], [-1.573, 0.584, -4.994], [-4.718, 0.012, -3.178], [-4.718, 3.217, -3.178], [-1.573, 0.012, -3.178], [-1.573, 3.217, -3.178], [-7.864, 0.012, -3.178], [-7.864, 3.217, -3.178], [-6.291, 2.55, -2.27], [-6.291, 0.584, -2.27], [-3.145, 2.55, -2.27], [-3.145, 0.584, -2.27], [-9.436, 2.55, -2.27], [-9.436, 0.584, -2.27], [-3.145, 0.012, -0.454], [-3.145, 3.217, -0.454], [-9.436, 0.012, -0.454], [-9.436, 3.217, -0.454], [-6.291, 0.012, -0.454], [-6.291, 3.217, -0.454], [-4.718, 2.55, 0.454], [-4.718, 0.584, 0.454], [-1.573, 2.55, 0.454], [-1.573, 0.584, 0.454], [-7.864, 2.55, 0.454], [-7.864, 0.584, 0.454], [-1.573, 0.012, 2.27], [-1.573, 3.217, 2.27], [-7.864, 0.012, 2.27], [-7.864, 3.217, 2.27], [-4.718, 0.012, 2.27], [-4.718, 3.217, 2.27], [-3.145, 2.55, 3.178], [-3.145, 0.584, 3.178], [-9.436, 2.55, 3.178], [-9.436, 0.584, 3.178], [-6.291, 2.55, 3.178], [-6.291, 0.584, 3.178], [-9.436, 0.012, 4.994], [-9.436, 3.217, 4.994], [-6.291, 0.012, 4.994], [-6.291, 3.217, 4.994], [-3.145, 0.012, 4.994], [-3.145, 3.217, 4.994], [-1.57, 2.551, 5.897], [-1.571, 0.592, 5.884], [-7.864, 2.555, 5.918], [-7.865, 0.591, 5.894], [-4.724, 2.552, 5.905], [-4.718, 0.592, 5.887], [-1.571, 5.121, 7.698], [-4.722, 5.123, 7.704], [-7.87, 5.122, 7.713], [-1.567, 3.227, 7.704], [-4.745, 3.227, 7.72], [-7.872, 3.224, 7.748], [-3.141, 0.608, 8.573], [-6.294, 0.602, 8.59], [-3.151, 2.561, 8.586], [-9.443, 0.601, 8.601], [-0.018, 2.559, 8.65], [-6.301, 2.559, 8.669], [-3.14, 5.142, 10.399], [-6.29, 5.142, 10.408], [-3.158, 3.263, 10.374], [-9.443, 5.136, 10.426], [-0.052, 3.246, 10.494], [-6.314, 3.248, 10.538], [-4.713, 0.65, 11.197], [-7.861, 0.637, 11.225], [-1.573, 0.636, 11.266], [-4.677, 2.57, 11.345], [-1.658, 2.556, 11.359], [-7.926, 2.558, 11.414], [-4.8, 0.245, 13.416], [-7.578, 0.185, 13.405], [-1.311, 0.178, 13.484], [-3.247, 2.866, 13.932], [-8.778, 2.8, 14.299], [-6.572, 1.15, 16.693], [-1.723, 0.938, 16.79], [-6.557, 3.653, 18.471], [-1.773, 3.529, 18.522], [-4.173, 1.042, 18.547], [-8.823, 1.033, 18.718], [-4.185, 3.571, 20.438], [-8.883, 3.576, 20.515], [-6.381, 1.083, 21.888], [-1.95, 1.067, 21.879], [-6.418, 3.626, 23.745], [-1.93, 3.606, 23.731], [-4.168, 1.07, 24.062], [-8.893, 0.956, 23.626]]}}, {"contact_face": "(100)", "contact_strains_percent": [-3.0, -4.6], "area_angstrom2": 48.1, "formula": "Al27Bi9Ga27In12N54", "electron_barrier_eV": 1.64, "hole_barrier_eV": 2.54, "interface_energy_J_per_m2": 1.63, "rough_electron_barrier_at_the_opposite_face_eV": 1.56, "k_mesh": [6, 4, 1], "largest_force_eV_per_angstrom": 0.099, "relaxation_settled": true, "thickest_mixed_layer_angstrom": 0.0, "contact_atoms": 21, "contact_atoms_over_3.6_angstrom_from_the_semiconductors": 12, "structure_from_the_learned_potential": {"lattice_angstrom": [[0.0, 5.098, 0.0], [-9.436, 0.0, 0.0], [-2.289, 1.936, 38.417]], "species": ["Bi", "Bi", "In", "In", "Bi", "In", "In", "Bi", "N", "N", "N", "Al", "Al", "Al", "Ga", "Ga", "Ga", "N", "N", "N", "N", "N", "N", "Al", "Al", "Al", "N", "N", "N", "Ga", "Ga", "Ga", "Al", "N", "Al", "N", "Al", "N", "Ga", "N", "Ga", "N", "Ga", "N", "Al", "N", "Al", "N", "Al", "N", "Ga", "N", "Ga", "N", "Ga", "N", "Al", "N", "Al", "N", "Al", "N", "Ga", "N", "Ga", "N", "Ga", "N", "Al", "N", "Al", "N", "Al", "N", "Ga", "N", "Ga", "N", "Ga", "N", "Al", "N", "Al", "N", "Al", "N", "Ga", "N", "Ga", "N", "Ga", "N", "Al", "Al", "Al", "N", "N", "N", "N", "N", "Ga", "N", "Ga", "Ga", "Al", "Al", "Al", "N", "N", "N", "N", "N", "N", "Ga", "Ga", "Ga", "In", "In", "In", "Bi", "In", "Bi", "Bi", "In", "In", "In", "In", "Bi", "Bi"], "cartesian_positions_angstrom": [[-8.536, 3.06, -16.642], [-4.104, 3.072, -16.634], [-1.582, 4.754, -16.752], [-6.297, 0.165, -16.304], [-1.593, 0.402, -13.839], [-9.188, 2.791, -13.579], [-3.389, 2.81, -13.577], [-6.29, 1.896, -13.449], [-6.291, 3.205, -11.392], [-9.421, 3.22, -11.371], [-3.162, 3.22, -11.365], [-6.29, 5.08, -11.324], [-0.031, 5.055, -11.204], [-3.114, 5.055, -11.203], [-1.573, 2.559, -10.489], [-7.853, 2.552, -10.47], [-4.73, 2.551, -10.469], [-7.876, 0.583, -10.449], [-4.706, 0.583, -10.448], [-1.572, 0.604, -10.375], [-4.72, 3.205, -8.646], [-7.863, 3.205, -8.647], [-1.573, 3.209, -8.653], [-7.862, 5.094, -8.6], [-4.719, 5.094, -8.6], [-1.572, 5.096, -8.556], [-6.291, 0.581, -7.727], [-3.152, 0.581, -7.711], [-9.429, 0.581, -7.711], [-9.436, 2.547, -7.723], [-3.146, 2.547, -7.723], [-6.291, 2.548, -7.72], [-6.29, 0.008, -5.892], [-6.291, 3.211, -5.913], [-3.148, 0.006, -5.884], [-3.145, 3.211, -5.914], [-9.433, 0.006, -5.884], [-9.437, 3.21, -5.914], [-7.864, 2.55, -4.994], [-7.864, 0.584, -4.994], [-4.718, 2.55, -4.994], [-4.718, 0.584, -4.994], [-1.573, 2.55, -4.994], [-1.573, 0.584, -4.994], [-4.718, 0.012, -3.178], [-4.718, 3.217, -3.178], [-1.573, 0.012, -3.178], [-1.573, 3.217, -3.178], [-7.864, 0.012, -3.178], [-7.864, 3.217, -3.178], [-6.291, 2.55, -2.27], [-6.291, 0.584, -2.27], [-3.145, 2.55, -2.27], [-3.145, 0.584, -2.27], [-9.436, 2.55, -2.27], [-9.436, 0.584, -2.27], [-3.145, 0.012, -0.454], [-3.145, 3.217, -0.454], [-9.436, 0.012, -0.454], [-9.436, 3.217, -0.454], [-6.291, 0.012, -0.454], [-6.291, 3.217, -0.454], [-4.718, 2.55, 0.454], [-4.718, 0.584, 0.454], [-1.573, 2.55, 0.454], [-1.573, 0.584, 0.454], [-7.864, 2.55, 0.454], [-7.864, 0.584, 0.454], [-1.573, 0.012, 2.27], [-1.573, 3.217, 2.27], [-7.864, 0.012, 2.27], [-7.864, 3.217, 2.27], [-4.718, 0.012, 2.27], [-4.718, 3.217, 2.27], [-3.145, 2.55, 3.178], [-3.145, 0.584, 3.178], [-9.436, 2.55, 3.178], [-9.436, 0.584, 3.178], [-6.291, 2.55, 3.178], [-6.291, 0.584, 3.178], [-9.436, 0.012, 4.994], [-9.436, 3.217, 4.994], [-6.291, 0.012, 4.994], [-6.291, 3.217, 4.994], [-3.145, 0.012, 4.994], [-3.145, 3.217, 4.994], [-1.574, 2.55, 5.889], [-1.573, 0.588, 5.901], [-7.861, 2.551, 5.893], [-7.865, 0.588, 5.902], [-4.718, 2.553, 5.899], [-4.717, 0.588, 5.905], [-1.574, 5.11, 7.701], [-7.866, 5.112, 7.703], [-4.716, 5.112, 7.706], [-1.579, 3.217, 7.722], [-7.855, 3.218, 7.73], [-4.719, 3.216, 7.744], [-6.292, 0.584, 8.601], [-3.14, 0.584, 8.615], [-0.0, 2.542, 8.585], [-0.007, 0.587, 8.611], [-3.144, 2.542, 8.618], [-6.29, 2.541, 8.631], [-6.294, 5.12, 10.404], [-3.14, 5.118, 10.424], [-0.006, 5.12, 10.426], [-0.007, 3.234, 10.426], [-3.129, 3.229, 10.491], [-6.291, 3.228, 10.514], [-4.722, 0.618, 11.22], [-7.864, 0.615, 11.231], [-1.577, 0.607, 11.294], [-1.546, 2.507, 11.278], [-7.894, 2.528, 11.313], [-4.7, 2.534, 11.369], [-4.838, 0.11, 13.386], [-7.68, 0.256, 13.453], [-1.754, 0.261, 13.563], [-9.28, 2.866, 13.963], [-3.683, 2.728, 14.206], [-6.216, 5.057, 16.838], [-1.543, 5.021, 16.936], [-8.598, 1.792, 16.777], [-3.82, 1.925, 16.952], [-6.21, 1.753, 19.332], [-1.329, 1.809, 19.375], [-8.423, 3.841, 19.131], [-3.75, 3.74, 19.448]]}, "structure_relaxed_in_r2scan": {"lattice_angstrom": [[0.0, 5.098, 0.0], [-9.436, 0.0, 0.0], [-2.437, 1.868, 38.601]], "species": ["Bi", "Bi", "In", "In", "Bi", "In", "In", "Bi", "N", "N", "N", "Al", "Al", "Al", "Ga", "Ga", "Ga", "N", "N", "N", "N", "N", "N", "Al", "Al", "Al", "N", "N", "N", "Ga", "Ga", "Ga", "Al", "N", "Al", "N", "Al", "N", "Ga", "N", "Ga", "N", "Ga", "N", "Al", "N", "Al", "N", "Al", "N", "Ga", "N", "Ga", "N", "Ga", "N", "Al", "N", "Al", "N", "Al", "N", "Ga", "N", "Ga", "N", "Ga", "N", "Al", "N", "Al", "N", "Al", "N", "Ga", "N", "Ga", "N", "Ga", "N", "Al", "N", "Al", "N", "Al", "N", "Ga", "N", "Ga", "N", "Ga", "N", "Al", "Al", "Al", "N", "N", "N", "N", "N", "Ga", "N", "Ga", "Ga", "Al", "Al", "Al", "N", "N", "N", "N", "N", "N", "Ga", "Ga", "Ga", "In", "In", "In", "Bi", "In", "Bi", "Bi", "In", "In", "In", "In", "Bi", "Bi"], "cartesian_positions_angstrom": [[-8.431, 3.156, -16.542], [-4.182, 3.143, -16.526], [-1.571, 4.643, -16.888], [-6.295, 0.202, -16.204], [-1.587, 0.371, -13.885], [-9.149, 2.702, -13.566], [-3.437, 2.716, -13.562], [-6.294, 1.724, -13.515], [-6.292, 3.225, -11.324], [-9.418, 3.226, -11.383], [-3.167, 3.226, -11.38], [-6.292, 5.07, -11.313], [-0.035, 5.066, -11.238], [-3.114, 5.068, -11.24], [-1.574, 2.565, -10.506], [-7.85, 2.562, -10.467], [-4.735, 2.562, -10.466], [-7.889, 0.591, -10.442], [-4.695, 0.591, -10.442], [-1.574, 0.608, -10.38], [-4.712, 3.209, -8.625], [-7.871, 3.209, -8.626], [-1.573, 3.212, -8.656], [-7.868, 5.1, -8.611], [-4.715, 5.1, -8.611], [-1.574, 5.104, -8.572], [-6.292, 0.585, -7.725], [-3.15, 0.585, -7.703], [-9.434, 0.585, -7.703], [-9.441, 2.549, -7.725], [-3.142, 2.549, -7.725], [-6.292, 2.552, -7.725], [-6.291, 0.009, -5.901], [-6.291, 3.212, -5.906], [-3.147, 0.007, -5.89], [-3.143, 3.211, -5.906], [-9.435, 0.007, -5.89], [-9.439, 3.211, -5.906], [-7.864, 2.55, -4.994], [-7.864, 0.584, -4.994], [-4.718, 2.55, -4.994], [-4.718, 0.584, -4.994], [-1.573, 2.55, -4.994], [-1.573, 0.584, -4.994], [-4.718, 0.012, -3.178], [-4.718, 3.217, -3.178], [-1.573, 0.012, -3.178], [-1.573, 3.217, -3.178], [-7.864, 0.012, -3.178], [-7.864, 3.217, -3.178], [-6.291, 2.55, -2.27], [-6.291, 0.584, -2.27], [-3.145, 2.55, -2.27], [-3.145, 0.584, -2.27], [-9.436, 2.55, -2.27], [-9.436, 0.584, -2.27], [-3.145, 0.012, -0.454], [-3.145, 3.217, -0.454], [-9.436, 0.012, -0.454], [-9.436, 3.217, -0.454], [-6.291, 0.012, -0.454], [-6.291, 3.217, -0.454], [-4.718, 2.55, 0.454], [-4.718, 0.584, 0.454], [-1.573, 2.55, 0.454], [-1.573, 0.584, 0.454], [-7.864, 2.55, 0.454], [-7.864, 0.584, 0.454], [-1.573, 0.012, 2.27], [-1.573, 3.217, 2.27], [-7.864, 0.012, 2.27], [-7.864, 3.217, 2.27], [-4.718, 0.012, 2.27], [-4.718, 3.217, 2.27], [-3.145, 2.55, 3.178], [-3.145, 0.584, 3.178], [-9.436, 2.55, 3.178], [-9.436, 0.584, 3.178], [-6.291, 2.55, 3.178], [-6.291, 0.584, 3.178], [-9.436, 0.012, 4.994], [-9.436, 3.217, 4.994], [-6.291, 0.012, 4.994], [-6.291, 3.217, 4.994], [-3.145, 0.012, 4.994], [-3.145, 3.217, 4.994], [-1.574, 2.55, 5.895], [-1.572, 0.59, 5.89], [-7.86, 2.551, 5.901], [-7.864, 0.59, 5.893], [-4.719, 2.553, 5.909], [-4.717, 0.59, 5.896], [-1.567, 5.116, 7.701], [-7.861, 5.117, 7.705], [-4.713, 5.119, 7.71], [-1.573, 3.221, 7.713], [-7.846, 3.221, 7.726], [-4.718, 3.22, 7.742], [-6.29, 0.594, 8.592], [-3.134, 0.596, 8.596], [0.006, 2.551, 8.595], [0.002, 0.597, 8.597], [-3.138, 2.55, 8.628], [-6.286, 2.549, 8.657], [-6.291, 5.13, 10.409], [-3.131, 5.132, 10.419], [0.006, 5.131, 10.428], [0.005, 3.246, 10.413], [-3.117, 3.242, 10.474], [-6.287, 3.236, 10.522], [-4.712, 0.635, 11.195], [-7.854, 0.624, 11.238], [-1.567, 0.619, 11.276], [-1.534, 2.52, 11.287], [-7.896, 2.539, 11.348], [-4.685, 2.552, 11.399], [-4.85, 0.144, 13.373], [-7.704, 0.258, 13.493], [-1.737, 0.262, 13.582], [-9.296, 2.856, 13.967], [-3.715, 2.773, 14.21], [-6.277, 5.027, 17.001], [-1.597, 4.986, 17.001], [-8.676, 1.763, 16.876], [-3.902, 1.812, 16.905], [-6.369, 1.655, 19.473], [-1.473, 1.713, 19.467], [-8.588, 3.688, 19.454], [-3.911, 3.57, 19.413]]}}], "run_times": ["structure search with the learned potential PET-MAD, 2 runs (129 to 138 atoms): 516 to 689 s each on 16 vCPUs (AMD EPYC, Intel Xeon).", "r²SCAN relaxation in our DFT code (129 atoms): 258 s on 16 vCPUs (Intel Xeon).", "r²SCAN single point in our DFT code (129 atoms): 439 s on 16 vCPUs (Intel Xeon).", "structure search with the learned potential PET-MAD (135 atoms): 563 s on 16 vCPUs (Intel Xeon).", "r²SCAN relaxation of a contact's cell in our DFT code (135 atoms): 209 s on 16 vCPUs (Intel Xeon).", "r²SCAN single point of a contact's cell in our DFT code (135 atoms): 138 s on 16 vCPUs (Intel Xeon).", "r²SCAN single point of the bulk semiconductor in our DFT code (4 atoms): 4 s on 16 vCPUs (AMD EPYC).", "r²SCAN single points of the bulk references in our DFT code, 3 runs (2 to 4 atoms): 5 to 14 s each on 8 vCPUs (AMD EPYC, Intel Xeon).", "r²SCAN single points of the bulk references in our DFT code, 4 runs (1 to 4 atoms): 4 to 7 s each on 16 vCPUs (AMD EPYC)."]}